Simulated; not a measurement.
{"formula": "K3YF6", "space_group": "P2_1/c", "property": "relaxed structure and ground state", "method": {"name": "PBEsol", "program": "dft", "in_general": "The crystal is relaxed with density functional theory in a plane-wave PAW code, using PBEsol, a GGA functional, with spin. DFT starts from a learned potential's guess (PET-MAD or PET-OMat) where that lies near the starting structure, and from the starting structure too where the guess goes far. A few collinear magnetic orders are tried wherever a moment survives, and the relaxation keeps the starting symmetry unless such an order lowers it. All this is at 0 K, for perfectly ordered crystals, without zero-point energy, spin–orbit coupling, a Hubbard U or long-range dispersion forces."}, "values": {"volume_Å3_per_atom": 18.42, "density_g_per_cm3": 2.89, "formation_energy_eV_per_atom": -3.334, "band_gap_eV": 6.62, "least_direct_gap_eV": 6.71, "magnetic_order": "none"}, "structure": {"cell": {"a": 6.283, "b": 6.538, "c": 10.853, "beta": 124.26}, "sites": [["K", "2a", 0, 0, 0], ["K", "4e", 0.2228, 0.0528, 0.742], ["Y", "2d", 0.5, 0, 0.5], ["F", "4e", 0.1715, 0.1793, 0.4498], ["F", "4e", 0.2499, 0.7333, 0.422], ["F", "4e", 0.3969, 0.0646, 0.2767]], "relaxed_in": "PBEsol", "starting_structure": "a calculated one from the Materials Project", "before_relaxation": {"space_group": "P2_1/c", "cell": {"a": 6.282, "b": 6.567, "c": 10.779, "beta": 124.17}, "sites": [["K", "2a", 0, 0, 0], ["K", "4e", 0.2237, 0.0563, 0.7431], ["Y", "2d", 0.5, 0, 0.5], ["F", "4e", 0.1695, 0.1776, 0.4501], ["F", "4e", 0.252, 0.7318, 0.4235], ["F", "4e", 0.3944, 0.0634, 0.2741]]}}, "notes_on_the_results": {"notes": ["Relaxed K₃YF₆: space group P2_1/c, 20 atoms in the primitive cell, 18.42 Å³ per atom, 2.89 g/cm³", "Neighbours: K1 has 6 F (2 at 2.55, 2 at 2.64 and 2 at 2.65 Å) [KF₆ octahedron, angles 83 to 97°]. K2 has 8 F at 2.62 to 3.47 Å [1 more F at 3.86 Å]. Y has 6 F (2 at 2.16 and 4 at 2.17 Å) [YF₆ octahedron]. F1 has 1 Y at 2.16 Å and 4 K (2 at 2.55 to 2.64 and 2 at 3.01 to 3.11 Å). F2 has 1 Y at 2.17 Å and 4 K (3 at 2.64 to 2.83 and 1 at 3.47 Å). F3 has 1 Y at 2.17 Å and 3 K (1 at 2.62, 1 at 2.64 and 1 at 2.67 Å). The shortest K–K distance is 3.64 Å and K–Y 3.73 Å.", "Formation energy: −3.334 eV per atom, from bcc K (space group Im-3m), hcp Y (space group P6_3/mmc) and F₂ molecules.", "Magnetism: no moments survive from a start with parallel spins.", "Band gap (PBEsol): 6.62 eV, indirect, from the zone-boundary point k = (0.5, 0, 0) to Γ. The least direct gap is 6.71 eV, at Γ. Here k is in the reciprocal axes of the conventional cell."]}, "run_times": {"this_calculation": ["PBEsol single point, 2 runs (20 atoms): 10 s (24 k-points, spin-polarised) and 11 s (96 k-points) on 4 vCPUs (AMD EPYC).", "PBEsol relaxation (20 atoms, 24 k-points, 4 steps): 8 s on 4 vCPUs (AMD EPYC).", "PBEsol single point with band energies (20 atoms, 24 k-points, bands at 85 k-points): 8 s on 16 vCPUs (AMD EPYC).", "PBEsol single point with band energies (20 atoms, 24 k-points, bands at 39 k-points): 15 s on 4 vCPUs (AMD EPYC).", "Together these used 5.1 vCPU-minutes."]}}